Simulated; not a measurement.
{"conductor": "Rh (fcc)", "boundary": "Σ3 (111)[1-10] symmetric tilt boundary (the coherent twin)", "disorientation_deg": 60.0, "guest": "Ti", "series": ["The resistance that guests add to the Σ3 (111)[1-10] symmetric tilt boundary of Rh (fcc)", "The resistance that Ti adds to conductors' grain boundaries"], "method": "Landauer transmission at zero bias between two semi-infinite perfect crystals, from plane-wave PAW DFT in our DFT code, in r²SCAN, PBEsol and LAK (the meta-GGA of Lebeda, Aschebrock and Kümmel), all on one structure. The junction's potential comes from a slab of 69 atoms, with about 15 Å or more of each crystal, k-points that span 38 Å or more, a Gaussian smearing of 0.1 eV and no search for lower electronic states. Each crystal's potential comes from a bulk run of its own. The plane waves fade out smoothly around 450 eV in r²SCAN, 360 eV in PBEsol and 570 eV in LAK. The conductance per area, G, is averaged over the electrons' energies at 300 K, with the atoms at rest, and is summed over 946 inequivalent k-points in r²SCAN, which the program refined. With G₁ and G₂ the perfect crystals' ballistic conductances, the specific resistance is 1/G − (1/G₁ + 1/G₂)/2, a formula that takes the arriving electrons' directions to be randomised. 1 fΩ m² is 10⁻¹⁵ Ω m². Those sizes and methods are of the cell with 5.33 guests per nm². The clean boundary has the same cutoffs, in its own repeat.", "structure_found_by": "The clean boundary is flat, ordered and at 0 K. 3,485 trials on interatomic potentials, ranked by the learned potential PET-MAD, proposed its forms. r²SCAN relaxed the best in a periodic bicrystal, whose boundaries are about 13 Å apart, and this is the lowest that ended soundly, or the simplest that ties with it. It was then set between two perfect crystals at r²SCAN's lattice, which were held at the offset of that bicrystal's grains, and r²SCAN relaxed the 20 Å between them again, in a slab with about 7 Å or more of each. At 1.33 guests per nm², a learned potential proposed the guest's sites, r²SCAN relaxed 2 of them, and the lowest sound one was taken. Each denser cell starts from that site in a smaller repeat, with no new search, so it needn't be the lowest form at its coverage, and whether it would form wasn't calculated. Every cell was relaxed as a bicrystal with guests at one of its two boundaries, whose grains could part and slide, and then between perfect crystals as the clean one was. The guests are an ordered array, and not a random one. The dilute guest had no moment over 0.1 μB, so no cell has spin.", "tests": "On 15 ordered grain boundaries in 11 conductors, 25 Å of each crystal in the slab changed the resistance by at most 0.5%. Relaxing a region about 10 Å thicker around each of those boundaries changed its resistance by at most 2%. As a second code, SIESTA with TBtrans repeated 200 of our smaller ordered boundaries in PBEsol, on the same structures and by the same formula. Of those, 95 had a guest, and 183 were drawn at random. It gave no result on 2 more. Our DFT code's whole resistance differed from SIESTA's by a median 1.3%, and by at most 20%. In seven null tests, in which the guest was the host's own atom in a shaken supercell, the resistance came within 1.5% of the clean boundary's, and our margin for a real change is twice that. Without the refined run, what the guests add in the main method moved by a median 0.2% of the clean boundary's resistance, and by at most 3%, in 51 cells of 19 cases. A null test at copper's coherent twin was then 3.6% off, so without that run the margin is 7% at a boundary that reflects under a tenth.", "lab_check": "We found no usable measurement of what a known amount of an impurity adds to a boundary's resistance. On elemental metals' clean boundaries this method missed its lab check, as in earlier studies, since real polycrystals resisted up to several times as much.", "the_dilute_site": {"about": "In r²SCAN, PBEsol and RPBE, on r²SCAN's structures, scaled to each method's lattice, at a fixed length and at 0 K. A negative energy favours the boundary over the guest's lowest site in the bulk. In 20 tests, twice the area moved such an energy by about 0.04 eV on average (3 to 6% of the mean size), and by 0.2 eV at most. The lab check above isn't of these energies.", "sort": "in place of Rh", "distance_from_the_boundary's_plane_A": 2.16, "segregation_energy_eV": {"r²SCAN": -0.1, "PBEsol": -0.1, "RPBE": -0.08}}, "by_coverage": [{"guests_per_nm2": 1.33, "guests'_spacing_along_their_rows_and_between_those_A": [9.3, 8.1], "doubts": ["Some of these results are doubtful; see the notes after them."], "results": {"r²SCAN": {"specific_resistance_fOhm_m2": 0.145, "conductance_per_fOhm_m2": 1.675, "perfect_crystal's_ballistic_conductance_per_fOhm_m2": 2.21, "percent_of_channels_reflected": 24.3, "program's_estimate_of_the_k_sum's_error_in_the_conductance_percent": 0.6}, "PBEsol": {"specific_resistance_fOhm_m2": 0.148, "conductance_per_fOhm_m2": 1.659, "perfect_crystal's_ballistic_conductance_per_fOhm_m2": 2.2, "percent_of_channels_reflected": 24.6, "program's_estimate_of_the_k_sum's_error_in_the_conductance_percent": 0.7}, "LAK": {"specific_resistance_fOhm_m2": 0.139, "conductance_per_fOhm_m2": 1.707, "perfect_crystal's_ballistic_conductance_per_fOhm_m2": 2.24, "percent_of_channels_reflected": 23.8, "program's_estimate_of_the_k_sum's_error_in_the_conductance_percent": 0.7}}, "clean_boundary's_specific_resistance_fOhm_m2": {"r²SCAN": 0.0737, "PBEsol": 0.0779, "LAK": 0.0672}, "added_resistance_fOhm_m2": {"r²SCAN": 0.0716, "PBEsol": 0.0703, "LAK": 0.0719}, "added_as_percent_of_the_clean": {"r²SCAN": 97, "PBEsol": 90, "LAK": 107}, "agreement": "All 3 methods with a value have it raise the resistance, by 90% to 107%.", "in_r²SCAN": {"guest's_neighbours_within_1.25_times_its_shortest_bonds_A": {"Rh": [2.66, 2.66, 2.66, 2.67, 2.67, 2.67, 2.67, 2.67, 2.67, 2.7, 2.7, 2.7]}, "widening_over_the_clean_boundary_A": 0.01, "grains'_slide_from_the_start_A": 0.0, "largest_change_in_a_distance_under_3.5_A_from_the_start_A": 0.0, "guest's_Bader_charge_e": 1.55}, "notes_on_the_results": {"doubts": ["In r²SCAN and PBEsol and LAK this cell or the clean one lacks the second, refined self-consistent run, so their difference is less sure."]}}, {"guests_per_nm2": 3.2, "guests'_spacing_along_their_rows_and_between_those_A": [4.7, 6.7], "doubts": ["Some of these results are doubtful; see the notes after them."], "results": {"r²SCAN": {"specific_resistance_fOhm_m2": 0.253, "conductance_per_fOhm_m2": 1.419, "perfect_crystal's_ballistic_conductance_per_fOhm_m2": 2.21, "percent_of_channels_reflected": 35.8, "program's_estimate_of_the_k_sum's_error_in_the_conductance_percent": 0.6}, "PBEsol": {"specific_resistance_fOhm_m2": 0.255, "conductance_per_fOhm_m2": 1.409, "perfect_crystal's_ballistic_conductance_per_fOhm_m2": 2.2, "percent_of_channels_reflected": 36.0, "program's_estimate_of_the_k_sum's_error_in_the_conductance_percent": 0.6}, "LAK": {"specific_resistance_fOhm_m2": 0.25, "conductance_per_fOhm_m2": 1.434, "perfect_crystal's_ballistic_conductance_per_fOhm_m2": 2.24, "percent_of_channels_reflected": 35.9, "program's_estimate_of_the_k_sum's_error_in_the_conductance_percent": 0.7}}, "clean_boundary's_specific_resistance_fOhm_m2": {"r²SCAN": 0.0737, "PBEsol": 0.0779, "LAK": 0.0672}, "added_resistance_fOhm_m2": {"r²SCAN": 0.179, "PBEsol": 0.177, "LAK": 0.183}, "added_as_percent_of_the_clean": {"r²SCAN": 243, "PBEsol": 228, "LAK": 272}, "agreement": "All 3 methods with a value have it raise the resistance, by 228% to 272%.", "in_r²SCAN": {"guest's_neighbours_within_1.25_times_its_shortest_bonds_A": {"Rh": [2.65, 2.65, 2.66, 2.67, 2.67, 2.68, 2.68, 2.7, 2.7, 2.7, 2.7, 2.7]}, "widening_over_the_clean_boundary_A": 0.01, "grains'_slide_from_the_start_A": 0.01, "largest_change_in_a_distance_under_3.5_A_from_the_start_A": 0.04, "guest's_Bader_charge_e": 1.55}, "notes_on_the_results": {"doubts": ["In r²SCAN and PBEsol and LAK this cell or the clean one lacks the second, refined self-consistent run, so their difference is less sure."]}}, {"guests_per_nm2": 5.33, "guests'_spacing_along_their_rows_and_between_those_A": [4.7, 4.0], "doubts": ["Some of these results are doubtful; see the notes after them."], "results": {"r²SCAN": {"specific_resistance_fOhm_m2": 0.313, "conductance_per_fOhm_m2": 1.31, "perfect_crystal's_ballistic_conductance_per_fOhm_m2": 2.22, "percent_of_channels_reflected": 40.9, "program's_estimate_of_the_k_sum's_error_in_the_conductance_percent": 0.8}, "PBEsol": {"specific_resistance_fOhm_m2": 0.308, "conductance_per_fOhm_m2": 1.311, "perfect_crystal's_ballistic_conductance_per_fOhm_m2": 2.2, "percent_of_channels_reflected": 40.4, "program's_estimate_of_the_k_sum's_error_in_the_conductance_percent": 0.8}, "LAK": {"specific_resistance_fOhm_m2": 0.328, "conductance_per_fOhm_m2": 1.289, "perfect_crystal's_ballistic_conductance_per_fOhm_m2": 2.23, "percent_of_channels_reflected": 42.2, "program's_estimate_of_the_k_sum's_error_in_the_conductance_percent": 0.9}}, "clean_boundary's_specific_resistance_fOhm_m2": {"r²SCAN": 0.0737, "PBEsol": 0.0779, "LAK": 0.0672}, "added_resistance_fOhm_m2": {"r²SCAN": 0.239, "PBEsol": 0.23, "LAK": 0.26}, "added_as_percent_of_the_clean": {"r²SCAN": 324, "PBEsol": 296, "LAK": 387}, "agreement": "All 3 methods with a value have it raise the resistance, by 296% to 387%.", "in_r²SCAN": {"guest's_neighbours_within_1.25_times_its_shortest_bonds_A": {"Rh": [2.65, 2.65, 2.65, 2.69, 2.69, 2.69, 2.69, 2.69, 2.69, 2.7, 2.7, 2.7]}, "widening_over_the_clean_boundary_A": 0.02, "grains'_slide_from_the_start_A": 0.0, "largest_change_in_a_distance_under_3.5_A_from_the_start_A": 0.04, "guest's_Bader_charge_e": 1.54}, "notes_on_the_results": {"doubts": ["In r²SCAN and PBEsol and LAK this cell or the clean one lacks the second, refined self-consistent run, so their difference is less sure."]}}], "the_boundary": {"about": "In r²SCAN, for the clean boundary in the periodic bicrystal. A bond joins atoms within 3.24 Å. An atom is disturbed if its neighbours lie, as a root mean square, over a tenth of the shortest bond from their places in either grain. So small an energy is sensitive to the k-points. ", "lattice_constants_A": [3.801, 3.801, 3.801], "energy_J_m2": 0.133, "excess_volume_A3_per_A2": 0.0, "repeat's_area_A2": 6.3, "the_boundary's_plane_is": "a mirror", "disturbed_atoms_per_nm2": 16.0, "net_bonds_missing_per_nm2": 0.0, "shortest_distances_A": {"bicrystal": {"Rh–Rh": 2.68}, "bulk": {"Rh–Rh": 2.69}}}, "structure_at_5.33_guests_per_nm2": {"guest's_place_among_the_atoms_between_counted_from_0": 11, "repeat_in_the_plane_A": [[4.0312, 2.3274, 0.0], [-4.0312, 2.3274, 0.0]], "lower_crystal": {"fills_the_heights_below_A": 3.283, "vectors_A": [[1.3437, -2.3274, 0.0], [2.6874, 0.0, 0.0], [1.3437, -0.7758, 2.1943]], "atoms_A": [["Rh", 0.67, 3.492, 6.575]]}, "atoms_between_A": [["Rh", 3.358, 1.941, 4.376], ["Rh", -2.017, 1.941, 4.402], ["Rh", 0.67, 1.941, 4.376], ["Rh", 0.675, 3.495, 6.574], ["Rh", 2.014, 1.16, 6.574], ["Rh", -0.677, 1.167, 6.574], ["Rh", -0.677, 2.714, 8.799], ["Rh", 2.015, 2.721, 8.799], ["Rh", 0.675, 0.387, 8.799], ["Rh", 3.358, 1.94, 10.965], ["Rh", 0.671, 1.94, 10.965], ["Ti", -2.017, 1.94, 11.017], ["Rh", 0.658, 3.484, 13.153], ["Rh", 2.014, 1.179, 13.153], ["Rh", -0.66, 1.157, 13.153], ["Rh", -2.017, 1.94, 15.355], ["Rh", 3.358, 1.94, 15.378], ["Rh", 0.671, 1.94, 15.378], ["Rh", -0.675, 2.715, 17.558], ["Rh", 2.014, 2.719, 17.558], ["Rh", 0.673, 0.388, 17.558], ["Rh", 0.671, 3.493, 19.751], ["Rh", 2.014, 1.164, 19.751], ["Rh", -0.673, 1.165, 19.751], ["Rh", 3.358, 1.941, 21.946], ["Rh", 0.671, 1.941, 21.946], ["Rh", -2.017, 1.941, 21.945]], "upper_crystal": {"fills_the_heights_above_A": 23.05, "vectors_A": [[-1.3437, 2.3274, 0.0], [-2.6874, 0.0, 0.0], [-1.3437, 0.7758, 2.1943]], "atoms_A": [["Rh", 0.671, 3.492, 19.758]]}}, "run_times": ["r²SCAN relaxation between two leads, in our DFT code, 2 runs (15 to 45 atoms): 10 to 136 s each on 16 vCPUs (AMD EPYC, AMD EPYC 9755).", "r²SCAN relaxation of a bicrystal and its third vector, in our DFT code, 2 runs (144 atoms): 47 to 204 s each on 32 vCPUs (AMD EPYC 9755).", "r²SCAN relaxation between two leads, in our DFT code (180 atoms): 41 s on one H100.", "r²SCAN transmission in our DFT code, 2 runs (115 to 276 atoms): 118 to 529 s each on one H100.", "PBEsol transmission in our DFT code, 2 runs (115 to 276 atoms): 121 to 522 s each on one H100.", "LAK transmission in our DFT code, 2 runs (115 to 276 atoms): 113 to 552 s each on one H100.", "r²SCAN transmission in our DFT code, 2 runs (23 to 69 atoms): 173 to 1,460 s each on 16 vCPUs (AMD EPYC, AMD EPYC 9755).", "PBEsol transmission in our DFT code, 2 runs (23 to 69 atoms): 87 to 1,611 s each on 16 vCPUs (AMD EPYC).", "LAK transmission in our DFT code, 2 runs (23 to 69 atoms): 253 to 1,714 s each on 16 vCPUs (AMD EPYC 9755, Intel Xeon 6975P-C).", "r²SCAN relaxation of a bicrystal and its third vector, in our DFT code, 4 runs (36 to 60 atoms): 12 to 120 s each on 16 vCPUs (Intel Xeon, Intel Xeon 6975P-C).", "r²SCAN relaxation between two leads, in our DFT code (75 atoms): 148 s on 32 vCPUs (AMD EPYC 9755)."]}